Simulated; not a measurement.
{"formula": "Dy2W3O12", "space_group": "C2/c", "property": "lattice thermal conductivity", "of": {"temperature_K": 300}, "method": {"name": "the phonons' Boltzmann equation with three-phonon, four-phonon and isotope scattering, and wave-like tunnelling between branches, on forces from r²SCAN", "program": "Our DFT code, phono3py 4.13 and FourPhonon 1.3, with our own scripts for the force constants", "known_error": "In our test of r²SCAN near 300 K on 44 crystals that are bonded in three dimensions, it lay typically 13% above single crystals' measured values and 50% above polycrystals', and one in ten was off by a factor of 2."}, "notes": ["The crystal is taken as perfectly ordered, and any mixing of its elements on one kind of site, as in a solid solution, would usually lower the conductivity, and greatly if their masses differ widely.", "The conductivity is a mean over directions, for the perfect lattice as it is at 0 K, whether or not that survives to this temperature.", "The force constants were fitted to the forces in 70 randomly displaced supercells, with Born charges found by perturbation theory in our DFT code with r²SCAN.", "The strongest bonds set the cubic forces' share, which says little of a loosely held atom.", "The carriers' medians are weighted by the heat that each mode carries, and that of the free path needn't be the product of the other two. These medians follow whichever modes still carry the heat, so more scattering can raise them.", "Branches are counted from the lowest at each wavevector.", "The phonons' mesh has 90 wavevectors, and a listed mode's share of the heat is that of all its equivalent wavevectors together. The modes nearest Γ also stand for the longer waves that the mesh misses, so their shares, and those of the lowest frequencies, depend on the mesh.", "Tunnelling between branches is in the conductivity, and is left out of the shares of the heat and of the medians.", "The 4f levels of Dy, which scatter phonons and hold heat in a real crystal, are left out.", "An element's sites are numbered in the order in which the structure lists them.", "Wavevectors q are in the reciprocal axes of the conventional cell.", "Our tests of these vibrations against measurement had no crystal with a partly filled 4f shell in the core.", "The values leave out spin–orbit coupling.", "The remaining notes are on the crystal's structure and ground state.", "Dy is calculated as trivalent, with its 4f electrons held in the core, so their moment and levels are left out. Its PAW file is pslibrary's, regenerated with an added f projector that was set by agreement with VASP.", "The gap in r²SCAN is usually too narrow, but the 4f levels that are left out, above all Pr's and Tb's, can really lie inside a wide gap, and make the real one narrower still.", "The ground state's values with spin–orbit coupling are our DFT code's without it, plus the changes that VASP finds in r²SCAN, since our DFT code can't add it with our PAW files that hold 4f electrons in the core."], "structure": {"cell": {"a": 7.581, "b": 11.285, "c": 11.287, "beta": 109.21}, "sites": [["Dy", "8f", 0.1658, 0.1232, 0.0922], ["W", "4e", 0, 0.8684, 0.25], ["W", "8f", 0.1467, 0.3913, 0.5534], ["O", "8f", 0.0527, 0.2817, 0.441], ["O", "8f", 0.0613, 0.4625, 0.9217], ["O", "8f", 0.1339, 0.048, 0.458], ["O", "8f", 0.1296, 0.2086, 0.8931], ["O", "8f", 0.1692, 0.0404, 0.7203], ["O", "8f", 0.2239, 0.3172, 0.7017]], "relaxed_in": "r²SCAN", "starting_structure": "a calculated one from the Materials Project"}, "values": {"conductivity_W_per_m_K": 1.9, "conductivity_by_axis_W_per_m_K": {"a": 2.0, "b": 1.8, "c": 2.0}, "principal_conductivities_W_per_m_K": [1.8, 1.8, 2.1], "isotopically_pure_conductivity_W_per_m_K": 1.9, "conductivity_in_100_nm_grains_W_per_m_K": 1.6, "conductivity_by_axis_within_one_100_nm_grain_W_per_m_K": {"a": 1.7, "b": 1.6, "c": 1.6}, "frequency_below_which_heat_is_carried_in_100_nm_grains_cm-1": {"50%": 50, "90%": 294}, "percent_of_heat_by_the_lowest_three_branches_in_100_nm_grains": 51, "lattice_thermal_diffusivity_mm2_per_s": 0.82, "isochoric_heat_capacity_MJ_per_m3_K": 2.29, "heat_carriers": {"median_free_path_nm": 14, "median_speed_km_per_s": 1.9, "median_lifetime_ps": 6.9, "percent_of_heat_capacity_that_carries_half_the_heat": 0.97}, "frequency_below_which_heat_is_carried_cm-1": {"50%": 47, "90%": 257}, "percent_of_heat_by_frequency_cm-1": {"0 to 50": 58, "50 to 100": 20, "100 to 150": 7, "150 to 200": 2, "200 to 250": 3, "250 to 300": 3, "300 to 350": 1, "350 to 400": 1, "400 to 450": 1, "450 to 500": 1, "over 500": 4}, "percent_of_heat_by_branch": {"1": 17, "2": 23, "3": 16, "4": 10, "5": 5, "6": 1, "7 to 102": 28}, "modes_that_carry_the_most_heat": [{"branch": 4, "at": "q = (0, 0, 1/3)", "equivalent_wavevectors": 2, "frequency_cm-1": 43, "speed_km_per_s": 3.8, "lifetime_ps": 12, "percent_of_heat": 4.8}, {"branch": 3, "at": "q = (1/5, 0, −1/3)", "equivalent_wavevectors": 2, "frequency_cm-1": 48, "speed_km_per_s": 3.6, "lifetime_ps": 13, "percent_of_heat": 4.5}, {"branch": 2, "at": "q = (0, 1/3, 0)", "equivalent_wavevectors": 2, "frequency_cm-1": 25, "speed_km_per_s": 2.4, "lifetime_ps": 24, "percent_of_heat": 3.6}, {"branch": 1, "at": "q = (0, 0, 1/3)", "equivalent_wavevectors": 2, "frequency_cm-1": 22, "speed_km_per_s": 1.9, "lifetime_ps": 32, "percent_of_heat": 3.1}, {"branch": 2, "at": "q = (1/5, 1/3, −1/3)", "equivalent_wavevectors": 4, "frequency_cm-1": 39, "speed_km_per_s": 2.4, "lifetime_ps": 12, "percent_of_heat": 3.1}, {"branch": 3, "at": "q = (1/5, 0, 0)", "equivalent_wavevectors": 2, "frequency_cm-1": 39, "speed_km_per_s": 3.5, "lifetime_ps": 11, "percent_of_heat": 3.0}, {"branch": 2, "at": "q = (1/5, 1/3, 0)", "equivalent_wavevectors": 4, "frequency_cm-1": 34, "speed_km_per_s": 2.2, "lifetime_ps": 14, "percent_of_heat": 3.0}, {"branch": 2, "at": "q = (0, 0, 1/3)", "equivalent_wavevectors": 2, "frequency_cm-1": 24, "speed_km_per_s": 2.2, "lifetime_ps": 19, "percent_of_heat": 2.7}], "heat_capacity_weighted_anharmonic_linewidth_percent_of_frequency": 2.7, "cubic_forces_at_classical_thermal_displacements_percent_of_harmonic": 13, "four_phonon_percent_of_heat_carrying_phonons_scattering": 7, "tunnelling_percent_of_conductivity": 23}, "ground_state": {"method": "r²SCAN", "program": "our DFT code", "energy_above_hull_meV_per_atom": 0, "magnetic_order_without_4f_moments": "none"}, "notes_on_the_results": {"notes": ["The direction of the lowest principal value lies 32° from the normal to b and c.", "The conductivity would be 6% higher without four-phonon scattering, and unchanged in the relaxation-time approximation.", "Our own correction for the longest sound waves, which phono3py's mesh samples poorly, gives 15% of the conductivity.", "The grains' walls are taken to scatter every phonon. The conductivity in grains includes 0.43 W/(m K) of tunnelling, which was calculated again with the walls' scattering added to the modes' widths. The values by axis within one grain include tunnelling.", "Tunnelling isn't calculated again for the mean values without four-phonon scattering and with one isotope of each element, but is held at 0.43 W/(m K).", "By the fitted force constants, the lowest optical mode at Γ is 41 cm⁻¹, moving the atoms mostly along a, with 51% of its kinetic energy on W (43% on W2), 32% on Dy and 17% on O; and the lowest mode of the waves that double the cell, at q = (0, 0, 1/2), is 30 cm⁻¹, moving the atoms mostly along a, with 52% of its kinetic energy on W (37% on W2 and 16% on W1), 30% on Dy and 17% on O. Under 40 cm⁻¹ the fit can be off by tens of cm⁻¹, and can hide a weak instability. A mode can be low because its atoms are heavy, so these shares needn't show which atom is held most loosely.", "A separate calculation of its harmonic spectrum, by frozen waves, found no imaginary mode at its own wavevectors."]}, "run_times": {"this_property": ["Drawing of randomly displaced supercells: 4 s on 4 vCPUs (Intel Xeon).", "Our DFT code, r²SCAN single point, 74 runs: from 6 s (102 atoms, 2 k-points) to 2.3 min (170 atoms, 6 k-points) on 16 vCPUs, summing to 34 min.", "Our DFT code, r²SCAN DFPT permittivity and Born charges with their ground state (34 atoms, 24 k-points): 4.2 min on 16 vCPUs (Intel Xeon).", "phono3py and FourPhonon, phonon Boltzmann transport with three-phonon scattering and randomly sampled four-phonon processes, after a fit of force constants to given forces (34 atoms, 90 three-phonon q-points): 11 min on 16 vCPUs (AMD EPYC).", "Together these used 13 vCPU-hours."]}}